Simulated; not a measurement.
{"formula": "ZnIn2S4", "space_group": "Fd-3m", "property": "point defect", "of": {"defect": "interstitial S"}, "method": {"name": "HSE06 supercell at one k-point, with the atoms held where r²SCAN left them after a search in PBEsol, and corrected for its size", "program": "VASP 6.6.1, with our DFT code for the band gap and the permittivities, and pydefect 0.10.1 for the correction"}, "notes": ["The search stops at a charge of +4, though the defect has more electrons to lose. So a level may be missing where the Fermi level is low.", "Only its likeliest places were calculated, so a lower one may have been missed. Only the nearest neighbours are listed, so longer bonds may be left out.", "The remaining notes are on the crystal's structure and ground state.", "The gap in r²SCAN is typically 20 to 30% too narrow, by our tests."], "caution": "Some of these results are doubtful; see the notes after them.", "values": {"host_band_gap_eV": 2.36, "stable_charges": [4, 2, 0], "further_charges_may_be_stable": true, "transition_levels": [{"charges": "+4/+2", "above_valence_band_eV": 0.32, "below_conduction_band_eV": 2.04}, {"charges": "+2/0", "above_valence_band_eV": 0.91, "below_conduction_band_eV": 1.45}]}, "structure": {"origin_choice": 2, "cell": {"a": 10.641}, "sites": [["Zn", "8a", 0.125, 0.125, 0.125], ["In", "16d", 0.5, 0.5, 0.5], ["S", "32e", 0.254, 0.254, 0.254]], "relaxed_in": "r²SCAN", "starting_structure": "a calculated one from the Materials Project"}, "ground_state": {"method": "r²SCAN", "program": "our DFT code", "energy_above_hull_meV_per_atom": 0, "magnetic_order": "none"}, "notes_on_the_results": {"notes": ["Charges from +4 to −2 were calculated, in a supercell of 56 atoms whose images lie 10.6 Å apart. There, at one mean-value k-point, away from Γ, VASP relaxed 24 defect structures with PBEsol, and then, with r²SCAN, the best at each charge that the defect held. A relaxation stops, often at its first step in the second functional, once it is predicted to gain under 4 meV more in the first or 8 meV in the second, and that gain is counted. One that runs out of steps may have up to 50 meV left. The size correction (after Kumagai and Oba) uses a static permittivity of 13.0.", "VASP then ran HSE06 on five of the defect's structures and on the perfect cell, with the atoms held. Those are the states that were stable in r²SCAN or might become so, and the hybrid hasn't tested any other charge. The valence-band top is the perfect cell's highest level, moved by r²SCAN's step from its k-point to the true top, and the gap of 2.4 eV is HSE06's by our DFT code.", "As the Fermi level rises through the gap, the defect's charge goes from +4 to +2, then 0. (+4/+2) lies 0.32 eV above the valence-band top and 2.04 eV below the conduction-band bottom. It takes more than one electron at once, but there the charge +3 lies 0.05 eV higher, so near that a negative U isn't shown. (+2/0) lies 0.91 eV above the valence-band top and 1.45 eV below the conduction-band bottom. It takes more than one electron at once (negative U), and there the charge +1 lies 0.14 eV higher. No negative state was found to be stable in the gap.", "Counting from the valence-band top, the study from r²SCAN's energies, in the same gap, has (+4/+3) at 0.21 eV; (+3/+2) at 0.37 eV; (+2/0) at 0.85 eV.", "At a charge of 0, it has 1 S at 2.05 Å and 1 Zn at 2.19 Å, and one Zn atom has moved 0.7 Å away from it. At a charge of +2, it has 2 S at 2.02 to 2.09 Å, and one Zn atom has moved 1.0 Å away from it. At a charge of +4, it has 3 S at 2.04 to 2.10 Å.", "At a charge of +4, HSE06 leaves a force of 0.7 eV/Å, net of any in the perfect cell, on an atom, so that state might gain up to some tenths of an eV by relaxing."], "on_the_method": {"known_error": "This sort of defect wasn't checked systematically, but donors' levels deeper than 0.1 eV were 0.3 eV from measured ones on average, and anion vacancies' 0.5 eV."}}, "run_times": {"this_property": ["Our DFT code, r²SCAN single point (14 atoms, 3×3×3 k-mesh): 7 s on 4 vCPUs (Intel Xeon).", "Our DFT code, HSE06 single point with band energies (14 atoms, 3×3×3 k-mesh, bands at 1 k-point): 37 s on 16 vCPUs (Intel Xeon).", "Our DFT code, r²SCAN single point with band energies (14 atoms, 4×4×4 k-mesh, bands at 4 k-points): 8 s on 4 vCPUs (Intel Xeon).", "Our DFT code, r²SCAN DFPT Γ-point phonons, permittivity and Born charges with their ground state (14 atoms, 4×4×4 k-mesh, further k-points of its own for the field's response): 37 s on 16 vCPUs (AMD EPYC).", "pydefect, finite-size charge corrections, 30 runs: 2 to 4 s each on 4 vCPUs, summing to 81 s.", "Its runs, timed or not, include those on the perfect crystal, and the semilocal search for the defect's structures."]}}